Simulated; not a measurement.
{"material": "amorphous SiO₂/largely crystalline HfO₂ with an oxide layer of 50% Ge and 50% In", "family": "dipole layers between amorphous silica and largely crystalline hafnia", "design": {"dopant": "In", "codopant": "Ge", "share": 50}, "added_cations_1e14_per_cm2": {"Ge": 3.63, "In": 3.63}, "method": "Learned potentials made this structure. NEP89 quenched the two films, and PET-MAD relaxed them, and then, with every mass set to 25 u, melted the middle of the stack at 5000 K, held it at 3200 K for 4.5 ps, cooled it to 1400 K in 9 ps and then to 100 K, and relaxed it. r²SCAN at 500 eV (PAW, Γ point, dipole correction) then relaxed it for up to 12 steps, towards 0.12 eV/Å. Atoms tagged 0 stayed where the potentials put them, and those tagged 2 moved as one body. The undoped stacks' and crystalline oxides' values were calculated beforehand in the DFT code, with the same PAW files. A threshold shift is the vacuum step of a blank, which is the same stack with a layer of HfO₂, less this stack's.", "check_against_measurements": "This method missed its check: for six elements, differences between mean shifts were 0.32 V off, where 0.25 was allowed and predicting no change gives 0.44. That supports a large change's direction, and not its size. The other quantities are unchecked. No measured shift was compared for Ge. No measured shift was compared for In.", "limits": "There is no silicon channel, gate metal or fixed charge, and the layer was put at the interface by hand. The potentials have no explicit long-range electrostatics. PET-MAD's energies favour large dipoles more than r²SCAN's do, so it probably exaggerates differences between layers. The slab's free faces can set its gap. The melt's height is fixed by an assumed volume for each oxide, which the added thickness mostly repeats.", "note": "This is one small glass. Its step scatters from glass to glass by 0.6 to 1.2 V, depending on the layer, so only the mean of many is a prediction. A state's shares are as the DFT code divides it among the atoms, and another division would give other shares.", "zero_of_the_shifts": "The blank only adds HfO₂ to HfO₂, which should shift nothing, yet its vacuum step lies 0.26 ± 0.05 V from that of the stack with no layer, for an unknown cause. So the zero of these shifts is unsure by about that much, and those from the blank were mostly more negative than the measured ones. This layer's mean shift is negative from the blank and positive from the stack with no layer, so the calculation doesn't show which way it moves a threshold.", "threshold_shift_of_all_cells_V": {"mean": -0.031, "standard_error": 0.067, "cells": 126, "mean_from_the_stack_with_no_layer": 0.234}, "r2SCAN": {"vacuum_step_hafnia_less_silica_eV": -0.984, "slab_gap_eV": 3.114, "highest_filled_state_shares": {"O": 0.94, "Si": 0.0, "Hf": 0.03, "Ge": 0.0, "In": 0.02}, "lowest_empty_state_shares": {"O": 0.56, "Si": 0.03, "Hf": 0.05, "Ge": 0.07, "In": 0.29}, "threshold_shift_V": -0.857, "largest_force_left_eV_per_angstrom": 1.096, "dopants": {"Ge": {"effective_coordination_number": 4.26, "oxygen_bond_angstrom": 1.797, "share_of_its_oxygens_on_Si": 0.29, "share_of_its_oxygens_on_Hf": 0.71}, "In": {"effective_coordination_number": 4.42, "oxygen_bond_angstrom": 2.109, "share_of_its_oxygens_on_Si": 0.17, "share_of_its_oxygens_on_Hf": 0.83}}, "Si_O_Si_bridges": 44, "oxygens_on_one_Si": 8, "O_O_bonds": 0}, "structure_from_the_learned_potentials": {"cell_angstrom": [10.5, 10.5, 29.0], "elements": "O Si O Si O O Si Si O Si O Si O O O O Si O O O O Si Si O O O Si O O O O O Si O O O O Si O O O O Si O O Si Si Si O O O Si O O Si O O O O O O Si Si O O O O O Si Si Si Si O Hf O O Hf O O O Hf Hf O O O Hf O Hf O Hf O O Hf O O O O Hf O O O O O Hf Hf O O Hf Hf O O Hf Hf O Hf O O Hf O O O O O O O O Hf O Hf O Hf O O O O O O Hf O O O Hf Hf Hf O Ge Ge O O O In O O Ge O O O O O In Ge O In O In O", "tags": "0011100001111100010101111001100101010111011010111111001101100000000000111122222221121211112122221211111121212222222221211112222111221212111121111111111111111111111111", "positions_angstrom": [[10.264, 2.8, 5.341], [2.263, 7.018, 6.885], [2.69, 4.193, 12.279], [6.13, 10.266, 12.334], [4.196, 8.921, 9.774], [3.798, 2.827, 8.13], [10.419, 5.594, 7.38], [8.931, 3.667, 5.849], [3.517, 6.931, 5.882], [3.69, 9.44, 13.932], [4.563, 1.124, 9.986], [3.795, 2.506, 9.71], [8.149, 4.278, 11.29], [2.118, 9.79, 13.589], [2.628, 7.058, 8.465], [5.298, 7.05, 7.706], [6.586, 6.3, 8.298], [6.09, 1.36, 12.701], [7.691, 7.498, 8.363], [8.725, 6.675, 10.587], [1.378, 5.684, 6.702], [7.244, 2.182, 13.469], [0.624, 9.554, 12.908], [9.096, 2.383, 9.79], [0.549, 10.269, 11.393], [4.754, 1.205, 6.189], [3.985, 2.627, 6.526], [6.392, 9.99, 10.759], [7.619, 1.237, 14.8], [5.816, 10.239, 8.159], [1.142, 0.468, 5.971], [9.995, 10.277, 13.94], [9.658, 3.0, 8.411], [0.252, 8.005, 12.842], [2.437, 2.69, 5.977], [1.94, 4.792, 10.123], [10.167, 6.987, 8.157], [7.486, 5.716, 11.025], [4.421, 3.881, 10.391], [4.641, 9.757, 12.661], [7.506, 3.908, 5.063], [1.726, 8.34, 10.399], [5.214, 10.172, 9.665], [3.308, 9.922, 7.281], [0.151, 3.286, 11.628], [5.055, 7.336, 6.119], [0.64, 9.46, 9.937], [9.061, 7.529, 9.231], [6.433, 5.725, 9.795], [8.547, 2.101, 12.508], [9.61, 8.946, 9.723], [3.365, 5.014, 10.936], [1.452, 8.335, 6.377], [1.031, 9.946, 8.377], [3.108, 7.733, 9.851], [2.32, 2.266, 10.399], [5.306, 8.948, 5.895], [3.735, 6.569, 10.842], [6.623, 6.055, 12.366], [5.923, 6.235, 5.253], [10.247, 4.506, 8.563], [1.723, 9.815, 6.956], [6.281, 4.722, 5.824], [6.855, 5.044, 7.314], [4.933, 3.802, 5.896], [8.547, 2.899, 7.232], [9.44, 5.187, 6.159], [0.447, 2.175, 7.826], [0.943, 2.064, 6.256], [4.836, 10.209, 6.853], [1.62, 3.534, 11.137], [9.11, 2.999, 11.295], [0.491, 4.677, 13.952], [0.696, 7.916, 17.116], [0.671, 6.431, 23.874], [0.666, 8.873, 23.935], [9.42, 2.485, 23.512], [2.416, 6.48, 21.915], [4.166, 6.43, 23.872], [2.418, 1.233, 21.931], [2.417, 7.726, 23.504], [2.404, 6.366, 19.694], [2.906, 0.505, 18.022], [9.417, 9.205, 22.122], [4.345, 7.651, 19.821], [5.92, 2.485, 23.513], [4.093, 8.107, 17.008], [6.097, 6.588, 19.737], [5.84, 10.055, 18.321], [3.833, 9.151, 18.58], [5.914, 6.484, 21.914], [9.554, 7.964, 18.483], [0.67, 5.068, 22.397], [2.418, 3.951, 22.115], [7.668, 8.873, 23.937], [0.668, 3.63, 23.931], [3.664, 4.762, 15.078], [9.417, 7.729, 23.505], [1.028, 9.665, 16.493], [4.13, 0.114, 20.271], [7.615, 10.463, 20.299], [7.523, 2.447, 19.922], [4.359, 2.594, 19.452], [9.311, 1.359, 19.727], [4.168, 10.319, 22.413], [1.822, 3.237, 19.245], [9.42, 6.481, 21.918], [2.014, 3.794, 14.731], [7.669, 10.321, 22.415], [5.919, 3.955, 22.118], [7.669, 1.188, 23.89], [2.418, 2.483, 23.513], [0.668, 10.32, 22.414], [9.422, 3.951, 22.113], [7.671, 5.067, 22.394], [0.671, 1.186, 23.889], [4.166, 8.871, 23.933], [9.336, 6.3, 19.645], [4.169, 1.185, 23.888], [3.853, 7.866, 14.182], [4.138, 5.204, 20.326], [8.412, 5.854, 14.556], [8.444, 5.504, 17.66], [5.919, 9.209, 22.125], [7.671, 3.63, 23.928], [5.918, 1.237, 21.931], [5.917, 7.727, 23.504], [0.529, 5.722, 18.09], [5.948, 1.211, 19.647], [4.196, 10.384, 15.236], [4.168, 5.067, 22.396], [2.417, 9.206, 22.122], [8.979, 0.223, 18.204], [9.419, 1.232, 21.932], [0.682, 0.562, 20.165], [7.666, 6.432, 23.868], [6.345, 2.003, 17.618], [2.466, 1.428, 19.783], [0.642, 5.61, 20.408], [7.719, 7.738, 20.192], [4.167, 3.628, 23.929], [7.818, 6.858, 16.348], [3.766, 6.636, 15.686], [7.842, 9.143, 18.712], [5.808, 4.902, 18.355], [0.722, 3.947, 18.042], [6.855, 5.375, 13.968], [7.574, 9.351, 15.918], [2.266, 1.904, 14.427], [9.712, 3.131, 18.612], [2.17, 0.72, 16.01], [1.742, 6.827, 15.747], [3.141, 5.295, 18.009], [4.261, 4.225, 18.835], [1.256, 3.236, 16.556], [9.611, 7.619, 15.845], [6.038, 6.199, 15.313], [6.717, 3.616, 13.96], [1.965, 8.107, 18.852], [7.574, 3.712, 18.269], [8.355, 10.07, 14.477], [7.703, 5.204, 20.22], [0.029, 6.569, 14.237], [7.326, 9.522, 13.153], [6.023, 0.403, 16.304], [6.7, 7.558, 17.915]]}, "structure_after_r2SCAN": {"cell_angstrom": [10.5, 10.5, 29.0], "elements": "O Si O Si O O Si Si O Si O Si O O O O Si O O O O Si Si O O O Si O O O O O Si O O O O Si O O O O Si O O Si Si Si O O O Si O O Si O O O O O O Si Si O O O O O Si Si Si Si O Hf O O Hf O O O Hf Hf O O O Hf O Hf O Hf O O Hf O O O O Hf O O O O O Hf Hf O O Hf Hf O O Hf Hf O Hf O O Hf O O O O O O O O Hf O Hf O Hf O O O O O O Hf O O O Hf Hf Hf O Ge Ge O O O In O O Ge O O O O O In Ge O In O In O", "tags": "0011100001111100010101111001100101010111011010111111001101100000000000111122222221121211112122221211111121212222222221211112222111221212111121111111111111111111111111", "positions_angstrom": [[10.264, 2.8, 5.341], [2.263, 7.018, 6.885], [2.658, 4.299, 12.128], [6.245, 10.335, 12.322], [4.248, 8.947, 9.778], [3.798, 2.827, 8.13], [10.419, 5.594, 7.38], [8.931, 3.667, 5.849], [3.517, 6.931, 5.882], [3.637, 9.706, 13.731], [4.684, 1.155, 9.999], [3.883, 2.506, 9.704], [8.142, 4.296, 11.214], [2.074, 10.077, 13.394], [2.628, 7.058, 8.465], [5.298, 7.05, 7.706], [6.586, 6.3, 8.298], [6.279, 1.445, 12.64], [7.691, 7.498, 8.363], [8.725, 6.699, 10.585], [1.378, 5.684, 6.702], [7.4, 2.245, 13.495], [0.555, 9.9, 12.734], [9.062, 2.373, 9.768], [0.566, 10.536, 11.191], [4.754, 1.205, 6.189], [3.985, 2.627, 6.526], [6.505, 9.991, 10.75], [7.703, 1.278, 14.795], [5.816, 10.239, 8.159], [1.142, 0.468, 5.971], [9.956, 10.632, 13.72], [9.658, 3.0, 8.411], [0.149, 8.369, 12.56], [2.437, 2.69, 5.977], [2.057, 4.758, 9.904], [10.167, 6.987, 8.157], [7.486, 5.734, 10.998], [4.497, 3.897, 10.371], [4.682, 9.977, 12.531], [7.506, 3.908, 5.063], [1.764, 8.432, 10.392], [5.292, 10.182, 9.69], [3.308, 9.922, 7.281], [0.193, 3.375, 11.428], [5.055, 7.336, 6.119], [0.64, 9.513, 9.91], [9.065, 7.548, 9.225], [6.416, 5.742, 9.79], [8.706, 2.244, 12.552], [9.622, 8.958, 9.717], [3.414, 5.049, 10.803], [1.452, 8.335, 6.377], [1.031, 9.946, 8.377], [3.122, 7.794, 9.825], [2.405, 2.25, 10.373], [5.306, 8.948, 5.895], [3.739, 6.608, 10.798], [6.627, 6.071, 12.332], [5.923, 6.235, 5.253], [10.247, 4.506, 8.563], [1.723, 9.815, 6.956], [6.281, 4.722, 5.824], [6.855, 5.044, 7.314], [4.933, 3.802, 5.896], [8.547, 2.899, 7.232], [9.44, 5.187, 6.159], [0.447, 2.175, 7.826], [0.943, 2.064, 6.256], [4.836, 10.209, 6.853], [1.665, 3.558, 10.956], [9.139, 3.051, 11.243], [0.298, 5.053, 13.497], [0.414, 8.35, 16.755], [0.371, 6.884, 23.515], [0.366, 9.325, 23.577], [9.12, 2.937, 23.154], [2.117, 6.933, 21.556], [3.866, 6.882, 23.514], [2.118, 1.685, 21.572], [2.117, 8.179, 23.146], [2.064, 6.806, 19.327], [2.609, 0.94, 17.673], [9.117, 9.658, 21.764], [4.0, 8.069, 19.473], [5.62, 2.937, 23.154], [3.697, 8.564, 16.665], [5.73, 6.933, 19.376], [5.52, 10.44, 18.018], [3.508, 9.576, 18.244], [5.614, 6.937, 21.556], [9.073, 8.212, 17.789], [0.37, 5.52, 22.038], [2.118, 4.403, 21.757], [7.369, 9.326, 23.579], [0.368, 4.082, 23.573], [3.391, 5.082, 14.852], [9.118, 8.181, 23.147], [0.755, 10.085, 16.183], [3.809, 0.55, 19.926], [7.322, 10.871, 19.937], [7.28, 2.855, 19.568], [4.118, 2.993, 19.165], [9.05, 1.759, 19.368], [3.868, 10.772, 22.055], [1.849, 3.823, 18.727], [9.121, 6.933, 21.56], [1.782, 4.131, 14.314], [7.369, 10.773, 22.057], [5.62, 4.408, 21.759], [7.369, 1.64, 23.532], [2.118, 2.935, 23.155], [0.368, 10.772, 22.055], [9.122, 4.403, 21.755], [7.371, 5.52, 22.036], [0.371, 1.638, 23.531], [3.866, 9.324, 23.575], [8.983, 6.699, 19.273], [3.869, 1.638, 23.53], [3.757, 8.129, 13.984], [3.76, 5.62, 19.962], [8.345, 6.116, 14.549], [8.18, 5.844, 17.393], [5.619, 9.662, 21.767], [7.372, 4.082, 23.569], [5.619, 1.689, 21.572], [5.617, 8.18, 23.146], [0.328, 6.156, 17.709], [5.687, 1.627, 19.317], [4.069, 10.739, 14.98], [3.868, 5.519, 22.038], [2.117, 9.658, 21.764], [8.768, 0.543, 17.896], [9.119, 1.684, 21.574], [0.435, 1.057, 19.804], [7.366, 6.885, 23.51], [6.103, 2.361, 17.295], [2.239, 1.874, 19.423], [0.315, 6.013, 20.037], [7.466, 8.126, 19.768], [3.867, 4.08, 23.571], [7.566, 7.302, 16.144], [3.485, 6.93, 15.5], [7.48, 9.553, 18.309], [5.454, 5.2, 18.119], [0.494, 4.387, 17.644], [6.837, 5.461, 13.958], [7.301, 9.576, 15.984], [2.031, 2.235, 14.042], [9.58, 3.521, 18.328], [1.993, 1.04, 15.604], [1.422, 7.257, 15.388], [2.975, 5.912, 17.596], [3.815, 4.597, 18.489], [0.966, 3.697, 16.145], [9.24, 8.392, 15.171], [5.899, 6.367, 15.174], [6.838, 3.692, 13.998], [1.58, 8.547, 18.483], [7.249, 4.088, 17.912], [8.499, 9.954, 14.555], [7.406, 5.607, 19.884], [-0.208, 6.92, 13.862], [7.315, 9.536, 13.255], [5.9, 0.743, 15.984], [6.27, 7.838, 17.619]]}, "run_times": ["melt and quench of 2 cells with the learned potential PET-MAD, 64 runs (166 atoms): 2,093 to 8,731 s each on 4 vCPUs (AMD EPYC, Intel Xeon).", "r²SCAN relaxation, 128 runs (166 atoms): 123 to 1,197 s each on 16 vCPUs (AMD EPYC, Intel Xeon).", "HSE06 single point, 4 runs (166 atoms): 577 to 977 s each on 16 vCPUs (AMD EPYC, Intel Xeon)."]}